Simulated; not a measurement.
{"formula": "Pb2MnO4", "space_group": "P-42_1c", "property": "a calculation that gave no result", "of": "an insulator's band gap by Slater's half-occupation idea, a semilocal stand-in for GW", "method": {"name": "the DFT-1/2 method, starting from the crystal as relaxed in r²SCAN+U (U = 1.7 eV on Mn)", "program": "VASP 6.6.1", "in_general": "Ferreira, Marques and Teles's method (2008) adds to PBEsol the change in an atom's potential on losing half an electron, cut off to give the widest gap. It is self-consistent, without spin–orbit coupling. Against Tran and Blaha's measured gaps (2017), ours average 0.3 eV too wide for 32 semiconductors (at worst 1.0), and too narrow for five wide-gap oxides (0.5), seven wide-gap halides (1.0), and copper(I) oxide and halides (0.9). Quantum ESPRESSO 7.5's atomic code gives that change in the potential, and VASP the levels. Our own scripts trim the change, add it to the PAW data, choose the shells and radii, and find the band edges."}, "notes": ["Its times may leave out other runs that it had begun."], "structure": {"cell": {"a": 12.909, "c": 5.135}, "sites": [["Pb", "8e", 0.0015, 0.3292, 0.2052], ["Pb", "8e", 0.0771, 0.124, 0.7551], ["Mn", "8e", 0.1969, 0.7735, 0.7629], ["O", "8e", 0.0614, 0.7746, 0.9006], ["O", "8e", 0.0862, 0.1889, 0.3444], ["O", "8e", 0.1443, 0.7228, 0.4357], ["O", "8e", 0.1733, 0.2579, 0.9227]], "relaxed_in": "r²SCAN+U (U = 1.7 eV on Mn)", "starting_structure": "a measured one from the Crystallography Open Database"}, "notes_on_the_results": {"notes": ["It was stopped before it finished."]}, "run_times": {"this_calculation": ["VASP, PBEsol-1/2 ground state and band-edge search, with the coarser runs that choose the correction, unfinished (112 atoms, 6 k-points, spin-polarised): 20 h on 60 vCPUs (AMD EPYC)."]}}